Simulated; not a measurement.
{"formula": "GdAcV2O8", "space_group": "I-4m2", "property": "relaxed structure and formation energy", "method": {"name": "r²SCAN", "program": "dft", "known_error": "On oxides and halides in our tests, it missed measured formation enthalpies by 0.07 eV per atom and volumes by 1% on average."}, "notes": ["A learned potential took the relaxation's first steps, and DFT finished it. No distortion of lower symmetry was looked for, except any that an order of spins or orbitals brings, so the crystal may be unstable against one.", "The values with spin–orbit coupling rest on a further run, with no atom moved and the spins started along c. All the others leave it out.", "The hull is built from a list of measured and predicted phases of these elements, in the same method. Most of those were relaxed by a learned potential and then loosely by DFT, which in a few left the potential's cell as it was.", "In our tests the cohesive energies of 22 transition metals missed by 0.4 eV per atom on average, and a compound carries its elements' errors in proportion.", "A label such as V1 counts that element's sites, in the structure's order.", "Our list of phases has no other structure of this formula, so none was compared.", "Actinium has no stable isotope, so this crystal is radioactive.", "In a wide-gap oxide of Ti, V, Nb, Ta, Mo or W, the gap in r²SCAN is typically 0 to 15% below the measured edge of absorption, by our tests.", "r²SCAN can choose the wrong magnetic order, or give one to a crystal that really has none."], "caution": "Some of these results are doubtful; see the notes after them.", "structure": {"cell": {"a": 7.44, "c": 6.522}, "sites": [["Gd", "2a", 0, 0, 0], ["Ac", "2c", 0, 0.5, 0.25], ["V", "2b", 0, 0, 0.5], ["V", "2d", 0, 0.5, 0.75], ["O", "8i", 0.172, 0, 0.6736], ["O", "8i", 0.3167, 0, 0.0902]], "relaxed_in": "r²SCAN", "before_relaxation": {"source": "a guess, made by putting other elements into another crystal's structure, and relaxing or resizing it with learned potentials", "space_group": "I-4m2", "cell": {"a": 7.449, "c": 6.529}, "sites": [["Gd", "2a", 0, 0, 0], ["Ac", "2c", 0, 0.5, 0.25], ["V", "2b", 0, 0, 0.5], ["V", "2d", 0, 0.5, 0.75], ["O", "8i", 0.1728, 0, 0.6743], ["O", "8i", 0.3161, 0, 0.0895]]}}, "values": {"formation_energy_eV_per_atom": -3.242, "energy_above_hull_meV_per_atom": 29, "cohesive_energy_eV_per_atom": 6.54, "band_gap_eV": 3.34, "gap_is_direct": false, "least_direct_gap_eV": 3.42, "density_g_per_cm3": 5.65, "volume_Å3_per_atom": 15.04, "magnetic_order": "ferromagnetic", "kind_of_order_is_decided_in_this_method": false, "net_moment_μB_per_formula_unit": 7.0, "formation_energy_with_spin_orbit_eV_per_atom": -3.241, "band_gap_with_spin_orbit_eV": 3.28, "dimensions_of_bonding": 3, "is_polar": false, "nearest_neighbours_Å": {"V–O": 1.71, "Gd–O": 2.43, "Ac–O": 2.49}, "neighbours": {"Gd": "8 O (4 at 2.43 and 4 at 2.48 Å) [distorted GdO₈ triangular dodecahedron]", "Ac": "8 O (4 at 2.49 and 4 at 2.60 Å)", "V1": "4 O at 1.71 Å [VO₄ tetrahedron, angles 97 to 116°]", "V2": "4 O at 1.72 Å [VO₄ tetrahedron, angles 105 to 112°]", "O1": "1 V at 1.71 Å, 1 Gd at 2.48 Å and 1 Ac at 2.49 Å", "O2": "1 V at 1.72 Å, 1 Gd at 2.43 Å and 1 Ac at 2.60 Å"}, "shortest_distances_of_other_pairs_Å": {"Gd–V": 3.26, "Ac–V": 3.26}, "lowest_mixture_of_other_formulas": [{"formula": "AcVO4", "space_group": "I4_1/amd", "share_of_atoms": 0.5, "formation_energy_eV_per_atom": -3.292, "structure_is_by_analogy": true}, {"formula": "GdVO4", "space_group": "I4_1/amd", "share_of_atoms": 0.5, "formation_energy_eV_per_atom": -3.251, "structure_is_from": "the Materials Project"}], "energy_above_that_mixture_meV_per_atom": 29}, "notes_on_the_results": {"notes": ["The lowest orders that were compared lie within 1 meV per magnetic atom of each other, so in this method the crystal would order only below about 10 K, if at all, unless other pairs of spins couple more strongly.", "Through its 8 O, Gd shares edges with 4 Ac and 2 V, and corners with 4 V. Through its 8 O, Ac shares edges with 4 Gd and 2 V, and corners with 4 V. Through its 4 O, V1 shares edges with 2 Gd, and corners with 4 Ac. Through its 4 O, V2 shares edges with 2 Ac, and corners with 4 Gd.", "The formation energy is relative to ferromagnetic hcp Gd, fcc Ac, bcc V and O₂ molecules.", "The relaxed crystal is itself among the listed phases, one built by analogy with a form of GdYV₂O₈.", "The magnetic order is undecided, since the lowest states are too close to rank with confidence.", "The band gap is indirect, from the zone-boundary point k = (0.5, 0, 0.5) to Γ. Both edges of the gap belong to the majority spin. The least direct gap within one spin lies at Γ. Here k is in the reciprocal axes of the conventional cell."]}, "run_times": {"relaxation_and_ground_state": ["The learned potential PET-OMat, first guess at the structure, which DFT may not use (12 atoms): 11 s on 4 vCPUs (AMD EPYC).", "r²SCAN single point, 8 runs (spin-polarised): from 35 s (12 atoms, 32 k-points, light settings) to 3.5 min (48 atoms, 2×2×2 k-mesh, light settings) on 4 vCPUs (Intel Xeon), summing to 12 min.", "r²SCAN single point, 2 runs (spin-polarised): 41 s (24 atoms, 128 k-points) and 3.4 min (48 atoms, 4×4×4 k-mesh) on 16 vCPUs.", "r²SCAN relaxation (12 atoms, 45 k-points, spin-polarised, 6 steps): 1.9 min on 4 vCPUs (Intel Xeon).", "r²SCAN single point with band energies, 2 runs (12 atoms, 256 k-points, spin-polarised): 49 s (bands at 22 k-points) and 52 s (bands at 60 k-points) on 16 vCPUs (Intel Xeon).", "r²SCAN single point with band energies (12 atoms, 32 k-points, bands at 9 k-points, spin-polarised): 60 s on 4 vCPUs (Intel Xeon).", "r²SCAN+SOC single point with band energies (12 atoms, 32 k-points, bands at 9 k-points): 4.0 min on 4 vCPUs (Intel Xeon).", "Together these used 2.8 vCPU-hours."]}}